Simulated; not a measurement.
{"formula": "Mn5Si", "space_group": "P4/mmm", "property": "electric field gradients and quadrupole couplings", "method": {"name": "r²SCAN", "program": "dft", "known_error": "In our tests on 74 crystals, none a known magnet or with a U, 83 quadrupole couplings lay typically 10% from the measured ones, but small ones can be far off, and in four salts with nearly degenerate d orbitals Fe's Mössbauer splittings were mostly 1.6 to 3 times too large."}, "notes": ["The gradients are for atoms at rest. Vzz is the tensor's principal value of largest size. A coupling is the size of eQVzz/h, for the isotope's tabulated quadrupole moment Q (Stone, IAEA, INDC(NDS)-0833, 2021). A site's number counts its element's sites in the structure's order.", "The gradients are those of the magnetic state, whose order, uneven filling of the orbitals or slight distortion can give a site a gradient or an asymmetry that the structure's symmetry forbids. Where it makes a site's atoms differ, the largest is given. An NQR line leaves out the hyperfine field of that order, which would split it.", "The remaining notes are on the crystal's structure and ground state.", "r²SCAN can give a metal moments that are too large, or that the real one lacks, and can choose the wrong order.", "r²SCAN's large moments on Mn made several metals' volumes over 5% too large in our tests."], "caution": "Some of these results are doubtful; see the notes after them.", "values": {"sites": {"Mn1": {"Vzz_1e21_V_per_m2": -3.67, "asymmetry": 0.0, "Vzz_axis": "along c", "isotope": "55Mn", "quadrupole_coupling_size_MHz": 29.3, "highest_NQR_line_MHz": 8.78}, "Mn2": {"Vzz_1e21_V_per_m2": 1.65, "asymmetry": 0.0, "Vzz_axis": "along c", "isotope": "55Mn", "quadrupole_coupling_size_MHz": 13.2, "highest_NQR_line_MHz": 3.95}, "Mn3": {"Vzz_1e21_V_per_m2": -3.05, "asymmetry": 0.0, "Vzz_axis": "along c", "isotope": "55Mn", "quadrupole_coupling_size_MHz": 24.3, "highest_NQR_line_MHz": 7.29}, "Si": {"Vzz_1e21_V_per_m2": -3.24, "asymmetry": 0.0}}}, "structure": {"cell": {"a": 2.691, "c": 10.801}, "sites": [["Mn", "1a", 0, 0, 0], ["Mn", "2g", 0, 0, 0.3541], ["Mn", "2h", 0.5, 0.5, 0.1806], ["Si", "1d", 0.5, 0.5, 0.5]], "relaxed_in": "r²SCAN", "starting_structure": "a calculated one from the Alexandria database"}, "ground_state": {"method": "r²SCAN", "program": "dft", "energy_above_hull_meV_per_atom": 106, "magnetic_order": "antiferromagnetic", "kind_of_order_is_decided_in_this_method": false}, "notes_on_the_results": {"notes": ["By Löwdin's projections, Mn1's d orbitals hold 5.63 electrons, and dxy + dx²−y² − (dxz + dyz)/2 − dz² is −0.02, with z along the axis of Vzz; Mn2's d orbitals hold 5.95 electrons, and dxy + dx²−y² − (dxz + dyz)/2 − dz² is +0.06, with z along the axis of Vzz; Mn3's d orbitals hold 5.62 electrons, and dxy + dx²−y² − (dxz + dyz)/2 − dz² is −0.03, with z along the axis of Vzz. These counts move charge from anions to cations, so they compare only between sites with like neighbours, and to about 0.03 electron. A positive imbalance makes Vzz more positive, but uneven p orbitals, which aren't counted, often outweigh it.", "At Si, a coarser mesh of k-points may change the gradient by up to a quarter, or by 0.04 × 10²¹ V/m² where it is small.", "The remaining notes are on the crystal's structure and ground state.", "Another structure of this formula, one from Alexandria in space group Amm2, lies 62 meV per atom below the crystal.", "The magnetic order is undecided, since the lowest states are too close to rank with confidence."]}, "run_times": {"this_property": ["r²SCAN single point with electric field gradients, 2 runs (12 atoms, spin-polarised): 29 s (676 k-points) and 60 s (1,156 k-points) on 16 vCPUs.", "r²SCAN single point (12 atoms, 676 k-points, spin-polarised): 36 s on 16 vCPUs (AMD EPYC).", "Together these used 33 vCPU-minutes."]}}